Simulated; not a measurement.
{"material": "amorphous Be₀.₉Ti₀.₁O₁.₁ on Si", "family": "amorphous insulators on silicon, germanium and other cubic channels", "design": {"channel": "Si", "host": "Be", "guest": "Ti", "share": 0.1, "nitrogen": 0}, "what": "one periodic stack of amorphous Be₀.₉Ti₀.₁O₁.₁ and Si(001), with two interfaces", "formula": "Be68Ti7O98Si88", "method": "A stack is periodic, with two abrupt interfaces on Si(001), and has no native oxide, interlayer, hydrogen or fixed charge. The insulator has just enough extra anions to take the electrons of the faces' cut bonds. The insulator was melted and quenched between the faces by the learned potential PET-MAD, with every mass set to 25 u, under restraints that keep the channel whole, its back bonds free of anions, the anions apart and the film unpolarised. Then r²SCAN relaxed it for up to about eight steps at one k-point, with the channel's inner planes held, and lined up the two sides by the potentials at their atoms. The insulator's edges are medians over 6 cells of the glass alone, which PET-MAD quenched and r²SCAN relaxed. They are from PBE0 with 1/ε∞ of exact exchange, in one snapshot of PET-MAD's zero-point and 300 K vibrations. The channel's edges are HSE06's at r²SCAN's lattice, with the valence edge raised as spin–orbit coupling raises r²SCAN's. The code is our DFT code, but for the channel's lattice and spin–orbit shift and the glass's ε∞, which are VASP's.", "check_against_measurements": {"summary": "This method failed its check, against internal photoemission from one group on 12 channels and photoemission from seven groups on silicon. Between channels, a change in the insulator's conduction edge over the channel's valence edge was 0.68 eV off (root mean square), where 0.5 was allowed and predicting no change gives 0.70. A change of insulator was 0.69 eV off for electrons, against 0.64, and 0.87 for holes, against 0.92. Without silica, both were about twice as far off as predicting no change. Against internal photoemission, the conduction edges of insulators other than silica lay 0.5 eV too low on silicon, on average, and 0.5 eV too high on germanium. Barriers for holes were 0.7 eV too high on average, and Al₂O₃'s and HfO₂'s on silicon 0.9 to 2.3 eV too high. Nine of the alloy channels weren't compared, SiGe among them. The channel's gap, which the barrier for electrons subtracts, is unchecked, as are the density, the permittivity and the bonds.", "properties": {}}, "caveats": ["The potential feels no long-range field, and it sets where the ions near the interface end up, and so the interface's dipole. Melting eight pairs again in r²SCAN moved their mean barriers by up to 0.7 eV, and the standard errors leave that out.", "A stack has a gap if r²SCAN gives it over 0.3 eV at its one k-point. The others are averaged in, and the mean is unsound if they are the majority.", "By our own rule, a cell is partly crystallised if its cations' strongest Bragg peak is over half a perfect crystal's. Glassy ones have 0.15 to 0.4 of it, and some lie between.", "The hybrid's gaps of these glasses can miss those of real films by about 2 eV either way. Silica's is 9.9 eV against a measured 8.9 (Afanas'ev and Stesmans, 2000)."], "this_stack": {"electron_barrier_ev": 1.488, "hole_barrier_ev": 4.076, "r2scan_gap_at_one_k_point_ev": 0.669}, "mean_of_all_stacks": {"electron_barrier_ev": 1.553, "hole_barrier_ev": 4.008, "percent_with_a_gap": 60.0}, "partly_crystallised": false, "strongest_bragg_peak_of_the_cations": 0.15, "mean_atom_of_the_channel_faces": {"bonds_to_insulator_anions": 2.0, "bonds_to_insulator_cations": 0.0, "bonds_along_the_face": 0.0, "share_with_under_four_bonds": 0.0}, "largest_force_left_ev_angstrom": 0.092, "quench_ps": 15.3, "structure_from_learned_potential": {"lattice_angstrom": [[10.88, 0.0, 0.0], [0.0, 10.88, 0.0], [0.0, 0.0, 29.478]], "sites_fractional": [["Si", 0.0326, 0.0307, 0.4658], ["Si", 0.236, 0.2383, 0.4552], ["Si", 0.0222, 0.5226, 0.4592], ["Si", 0.2159, 0.7433, 0.4654], ["Si", 0.5422, 0.0218, 0.4551], ["Si", 0.7351, 0.2447, 0.4645], ["Si", 0.507, 0.5392, 0.4622], ["Si", 0.7232, 0.7389, 0.4566], ["Si", 0.1268, 0.3813, 0.4123], ["Si", 0.3793, 0.1208, 0.4154], ["Si", 0.1205, 0.8831, 0.4164], ["Si", 0.3679, 0.6426, 0.4171], ["Si", 0.6199, 0.3853, 0.4194], ["Si", 0.8794, 0.1321, 0.4202], ["Si", 0.6303, 0.8771, 0.4075], ["Si", 0.8733, 0.6274, 0.4163], ["Si", 0.9995, 0.252, 0.3696], ["Si", 0.2523, 0.9987, 0.3694], ["Si", 0.998, 0.7531, 0.37], ["Si", 0.2546, 0.5067, 0.3691], ["Si", 0.5016, 0.254, 0.3707], ["Si", 0.7611, 0.0076, 0.3687], ["Si", 0.4961, 0.7531, 0.3675], ["Si", 0.7495, 0.5, 0.3704], ["Si", 0.125, 0.125, 0.3229], ["Si", 0.375, 0.375, 0.3229], ["Si", 0.125, 0.625, 0.3229], ["Si", 0.375, 0.875, 0.3229], ["Si", 0.625, 0.125, 0.3229], ["Si", 0.875, 0.375, 0.3229], ["Si", 0.625, 0.625, 0.3229], ["Si", 0.875, 0.875, 0.3229], ["Si", 0.0, 0.0, 0.2768], ["Si", 0.25, 0.25, 0.2768], ["Si", 0.0, 0.5, 0.2768], ["Si", 0.25, 0.75, 0.2768], ["Si", 0.5, 0.0, 0.2768], ["Si", 0.75, 0.25, 0.2768], ["Si", 0.5, 0.5, 0.2768], ["Si", 0.75, 0.75, 0.2768], ["Si", 0.125, 0.375, 0.2307], ["Si", 0.375, 0.125, 0.2307], ["Si", 0.125, 0.875, 0.2307], ["Si", 0.375, 0.625, 0.2307], ["Si", 0.625, 0.375, 0.2307], ["Si", 0.875, 0.125, 0.2307], ["Si", 0.625, 0.875, 0.2307], ["Si", 0.875, 0.625, 0.2307], ["Si", 0.0, 0.25, 0.1845], ["Si", 0.25, 0.0, 0.1845], ["Si", 0.0, 0.75, 0.1845], ["Si", 0.25, 0.5, 0.1845], ["Si", 0.5, 0.25, 0.1845], ["Si", 0.75, 0.0, 0.1845], ["Si", 0.5, 0.75, 0.1845], ["Si", 0.75, 0.5, 0.1845], ["Si", 0.125, 0.125, 0.1384], ["Si", 0.375, 0.375, 0.1384], ["Si", 0.125, 0.625, 0.1384], ["Si", 0.375, 0.875, 0.1384], ["Si", 0.625, 0.125, 0.1384], ["Si", 0.875, 0.375, 0.1384], ["Si", 0.625, 0.625, 0.1384], ["Si", 0.875, 0.875, 0.1384], ["Si", 0.0042, 0.9942, 0.0907], ["Si", 0.252, 0.248, 0.095], ["Si", 0.0015, 0.4979, 0.0911], ["Si", 0.2491, 0.749, 0.0901], ["Si", 0.5027, 0.9971, 0.0909], ["Si", 0.754, 0.2441, 0.0905], ["Si", 0.5015, 0.4971, 0.0926], ["Si", 0.7532, 0.7466, 0.0936], ["Si", 0.1348, 0.3719, 0.0479], ["Si", 0.3699, 0.1234, 0.0484], ["Si", 0.1274, 0.8706, 0.0407], ["Si", 0.3699, 0.6144, 0.0457], ["Si", 0.6267, 0.3706, 0.0466], ["Si", 0.8781, 0.1142, 0.043], ["Si", 0.6314, 0.867, 0.0459], ["Si", 0.8738, 0.6227, 0.046], ["Si", 0.03, 0.2286, 0.0047], ["Si", 0.2367, 0.022, 0.9969], ["Si", 0.9869, 0.7499, 0.9965], ["Si", 0.2769, 0.4641, 0.9962], ["Si", 0.4812, 0.2608, 0.004], ["Si", 0.7821, 0.9558, 0.9979], ["Si", 0.5174, 0.7195, 0.005], ["Si", 0.7272, 0.517, 0.0009], ["O", 0.7934, 0.1546, 0.8572], ["Be", 0.5177, 0.2501, 0.8615], ["O", 0.9748, 0.4601, 0.5059], ["Be", 0.2707, 0.7498, 0.6477], ["Ti", 0.1427, 0.2237, 0.7926], ["O", 0.7156, 0.0039, 0.9503], ["Ti", 0.7941, 0.6007, 0.8072], ["Be", 0.464, 0.048, 0.8641], ["O", 0.9385, 0.9599, 0.7302], ["O", 0.9845, 0.1208, 0.898], ["Be", 0.8775, 0.8824, 0.6915], ["O", 0.3083, 0.3099, 0.4947], ["O", 0.1887, 0.2691, 0.9046], ["O", 0.5369, 0.9565, 0.506], ["O", 0.2207, 0.8115, 0.5174], ["Be", 0.8459, 0.4097, 0.5331], ["O", 0.7833, 0.2861, 0.5142], ["O", 0.8584, 0.1644, 0.7458], ["O", 0.4768, 0.021, 0.6698], ["Be", 0.1254, 0.1311, 0.6378], ["O", 0.3846, 0.364, 0.9838], ["O", 0.4109, 0.1724, 0.8829], ["Be", 0.1887, 0.4238, 0.6225], ["O", 0.6784, 0.8926, 0.5764], ["O", 0.3019, 0.378, 0.6471], ["Be", 0.9979, 0.0689, 0.5626], ["Be", 0.0859, 0.8546, 0.5391], ["Ti", 0.843, 0.6008, 0.6957], ["Be", 0.2708, 0.6218, 0.77], ["Be", 0.2106, 0.408, 0.8976], ["O", 0.427, 0.4477, 0.7159], ["O", 0.8962, 0.9227, 0.641], ["Be", 0.5383, 0.7154, 0.9161], ["O", 0.7569, 0.5121, 0.5524], ["Be", 0.6623, 0.8925, 0.5255], ["Be", 0.3363, 0.2416, 0.6309], ["O", 0.6275, 0.5552, 0.8162], ["O", 0.1299, 0.1441, 0.475], ["Be", 0.4624, 0.0375, 0.5431], ["O", 0.7339, 0.982, 0.7956], ["Be", 0.9083, 0.8176, 0.6064], ["O", 0.6693, 0.759, 0.9236], ["O", 0.2748, 0.882, 0.6686], ["Be", 0.4328, 0.8905, 0.7912], ["O", 0.022, 0.1705, 0.6722], ["O", 0.0179, 0.9734, 0.5184], ["Be", 0.0699, 0.2118, 0.9222], ["O", 0.5446, 0.8146, 0.8076], ["O", 0.3882, 0.6785, 0.6344], ["Be", 0.6739, 0.9024, 0.9112], ["O", 0.5367, 0.1062, 0.5801], ["O", 0.2178, 0.4986, 0.9466], ["O", 0.1502, 0.9038, 0.7986], ["O", 0.4855, 0.3266, 0.8081], ["O", 0.0365, 0.795, 0.5813], ["O", 0.1913, 0.5228, 0.7367], ["Be", 0.4278, 0.908, 0.9387], ["O", 0.2648, 0.1287, 0.6517], ["Be", 0.8446, 0.5953, 0.5799], ["Be", 0.4814, 0.8357, 0.8572], ["Be", 0.2862, 0.8568, 0.7198], ["O", 0.4242, 0.86, 0.5779], ["O", 0.7843, 0.2186, 0.9426], ["Be", 0.0443, 0.4509, 0.5547], ["O", 0.7932, 0.7621, 0.7963], ["O", 0.4582, 0.7747, 0.9576], ["O", 0.6187, 0.6377, 0.4718], ["Be", 0.2926, 0.4245, 0.7338], ["Be", 0.4834, 0.5682, 0.7361], ["O", 0.5456, 0.1776, 0.9666], ["O", 0.9309, 0.3507, 0.5752], ["O", 0.9889, 0.5623, 0.5878], ["Be", 0.3541, 0.3822, 0.8125], ["O", 0.7974, 0.7622, 0.6981], ["O", 0.7127, 0.2817, 0.6081], ["O", 0.7595, 0.8259, 0.4983], ["Be", 0.4589, 0.7247, 0.5914], ["O", 0.3273, 0.2409, 0.5774], ["Ti", 0.8253, 0.3285, 0.75], ["O", 0.0345, 0.6695, 0.9541], ["Be", 0.859, 0.3389, 0.9382], ["O", 0.7929, 0.472, 0.9532], ["Be", 0.8259, 0.0349, 0.6225], ["Be", 0.0447, 0.9804, 0.7767], ["O", 0.7142, 0.3061, 0.6972], ["O", 0.8131, 0.713, 0.6048], ["Be", 0.1381, 0.6382, 0.7037], ["Be", 0.6974, 0.0824, 0.8291], ["O", 0.3134, 0.9754, 0.9535], ["O", 0.1934, 0.4493, 0.5685], ["O", 0.6097, 0.6068, 0.9885], ["O", 0.7793, 0.5212, 0.7426], ["O", 0.2686, 0.3274, 0.7725], ["O", 0.3745, 0.9395, 0.8365], ["Be", 0.9527, 0.4391, 0.619], ["Be", 0.6091, 0.4084, 0.8249], ["O", 0.2153, 0.7429, 0.7377], ["O", 0.6193, 0.8917, 0.7296], ["O", 0.9943, 0.3031, 0.9577], ["Be", 0.5084, 0.6523, 0.8202], ["Be", 0.8505, 0.0323, 0.7687], ["O", 0.3848, 0.9292, 0.7457], ["O", 0.0979, 0.1079, 0.7532], ["Be", 0.0978, 0.566, 0.9294], ["Be", 0.9829, 0.1045, 0.7173], ["O", 0.2872, 0.4439, 0.852], ["Be", 0.0341, 0.31, 0.6839], ["Be", 0.8473, 0.1331, 0.9077], ["Be", 0.7739, 0.749, 0.8901], ["O", 0.5239, 0.9379, 0.8971], ["O", 0.5461, 0.1399, 0.739], ["O", 0.1509, 0.6709, 0.6498], ["Be", 0.9797, 0.4188, 0.8475], ["O", 0.9526, 0.5045, 0.8022], ["Be", 0.6715, 0.1456, 0.9533], ["Be", 0.6745, 0.7518, 0.6], ["Be", 0.5074, 0.9771, 0.7218], ["O", 0.8705, 0.1046, 0.5802], ["O", 0.4952, 0.2689, 0.6493], ["O", 0.0108, 0.2716, 0.8257], ["O", 0.7381, 0.3373, 0.8017], ["O", 0.8179, 0.6227, 0.8725], ["Be", 0.6141, 0.5185, 0.5642], ["O", 0.0853, 0.5001, 0.8809], ["O", 0.5964, 0.8013, 0.6458], ["O", 0.0679, 0.399, 0.6465], ["Be", 0.2424, 0.9824, 0.8246], ["Be", 0.3223, 0.8927, 0.5441], ["Be", 0.8264, 0.2424, 0.5752], ["Be", 0.648, 0.7817, 0.6988], ["O", 0.6241, 0.3401, 0.8731], ["Be", 0.0326, 0.4979, 0.7525], ["Ti", 0.6059, 0.1754, 0.6831], ["O", 0.8858, 0.8564, 0.9809], ["Ti", 0.5725, 0.969, 0.6168], ["O", 0.8647, 0.386, 0.8819], ["O", 0.4127, 0.6061, 0.7801], ["O", 0.5772, 0.6527, 0.5789], ["Be", 0.2747, 0.1859, 0.8788], ["Be", 0.4241, 0.3873, 0.6701], ["O", 0.1903, 0.6545, 0.8141], ["Be", 0.2485, 0.1264, 0.5642], ["O", 0.4715, 0.6971, 0.8714], ["Be", 0.527, 0.1995, 0.7864], ["Be", 0.0708, 0.6704, 0.6066], ["Be", 0.751, 0.3598, 0.6488], ["O", 0.4282, 0.5155, 0.5078], ["Be", 0.9465, 0.133, 0.8462], ["Be", 0.5708, 0.2709, 0.5951], ["O", 0.1176, 0.1051, 0.5854], ["Be", 0.1653, 0.7705, 0.7881], ["O", 0.5218, 0.3951, 0.5714], ["O", 0.9431, 0.0107, 0.8133], ["O", 0.1204, 0.6301, 0.4749], ["O", 0.9965, 0.6121, 0.7173], ["Be", 0.8121, 0.5084, 0.902], ["Be", 0.5048, 0.6963, 0.6623], ["Be", 0.1881, 0.5472, 0.8459], ["O", 0.5624, 0.1187, 0.8292], ["O", 0.5625, 0.6534, 0.706], ["O", 0.2184, 0.1214, 0.8342], ["O", 0.6315, 0.1367, 0.4686], ["O", 0.9934, 0.3632, 0.7317], ["Be", 0.3322, 0.0109, 0.6629], ["O", 0.1293, 0.1264, 0.9816], ["O", 0.3212, 0.032, 0.5361], ["Be", 0.7568, 0.3012, 0.8576], ["O", 0.6993, 0.0588, 0.6494], ["Be", 0.662, 0.8606, 0.7791], ["Be", 0.8322, 0.9037, 0.8267], ["O", 0.8331, 0.475, 0.6495], ["O", 0.7879, 0.8854, 0.8753], ["Ti", 0.3517, 0.3917, 0.5464]]}, "structure_after_r2scan": {"lattice_angstrom": [[10.88, 0.0, 0.0], [0.0, 10.88, 0.0], [0.0, 0.0, 29.478]], "sites_fractional": [["Si", 0.0324, 0.0301, 0.4653], ["Si", 0.2358, 0.237, 0.4562], ["Si", 0.0247, 0.5237, 0.4602], ["Si", 0.217, 0.744, 0.465], ["Si", 0.5416, 0.0231, 0.4544], ["Si", 0.7348, 0.2439, 0.4646], ["Si", 0.5059, 0.5386, 0.4618], ["Si", 0.7207, 0.7375, 0.4568], ["Si", 0.1284, 0.3821, 0.4134], ["Si", 0.3785, 0.1217, 0.4156], ["Si", 0.1203, 0.8823, 0.4163], ["Si", 0.368, 0.6425, 0.417], ["Si", 0.6201, 0.385, 0.4199], ["Si", 0.8784, 0.1314, 0.4205], ["Si", 0.6299, 0.8765, 0.4075], ["Si", 0.8733, 0.6265, 0.4176], ["Si", 0.0004, 0.2521, 0.37], ["Si", 0.2523, 0.9989, 0.3692], ["Si", 0.9972, 0.7515, 0.3701], ["Si", 0.2543, 0.5065, 0.369], ["Si", 0.5023, 0.2539, 0.3706], ["Si", 0.7605, 0.0073, 0.3685], ["Si", 0.4959, 0.753, 0.3672], ["Si", 0.7496, 0.4999, 0.3705], ["Si", 0.125, 0.125, 0.3229], ["Si", 0.375, 0.375, 0.3229], ["Si", 0.125, 0.625, 0.3229], ["Si", 0.375, 0.875, 0.3229], ["Si", 0.625, 0.125, 0.3229], ["Si", 0.875, 0.375, 0.3229], ["Si", 0.625, 0.625, 0.3229], ["Si", 0.875, 0.875, 0.3229], ["Si", 0.0, 0.0, 0.2768], ["Si", 0.25, 0.25, 0.2768], ["Si", 0.0, 0.5, 0.2768], ["Si", 0.25, 0.75, 0.2768], ["Si", 0.5, 0.0, 0.2768], ["Si", 0.75, 0.25, 0.2768], ["Si", 0.5, 0.5, 0.2768], ["Si", 0.75, 0.75, 0.2768], ["Si", 0.125, 0.375, 0.2307], ["Si", 0.375, 0.125, 0.2307], ["Si", 0.125, 0.875, 0.2307], ["Si", 0.375, 0.625, 0.2307], ["Si", 0.625, 0.375, 0.2307], ["Si", 0.875, 0.125, 0.2307], ["Si", 0.625, 0.875, 0.2307], ["Si", 0.875, 0.625, 0.2307], ["Si", 0.0, 0.25, 0.1845], ["Si", 0.25, 0.0, 0.1845], ["Si", 0.0, 0.75, 0.1845], ["Si", 0.25, 0.5, 0.1845], ["Si", 0.5, 0.25, 0.1845], ["Si", 0.75, 0.0, 0.1845], ["Si", 0.5, 0.75, 0.1845], ["Si", 0.75, 0.5, 0.1845], ["Si", 0.125, 0.125, 0.1384], ["Si", 0.375, 0.375, 0.1384], ["Si", 0.125, 0.625, 0.1384], ["Si", 0.375, 0.875, 0.1384], ["Si", 0.625, 0.125, 0.1384], ["Si", 0.875, 0.375, 0.1384], ["Si", 0.625, 0.625, 0.1384], ["Si", 0.875, 0.875, 0.1384], ["Si", 0.0043, 0.9938, 0.0906], ["Si", 0.2515, 0.2485, 0.095], ["Si", 0.0013, 0.498, 0.0914], ["Si", 0.2492, 0.7486, 0.0902], ["Si", 0.5019, 0.9975, 0.0913], ["Si", 0.7536, 0.2443, 0.0908], ["Si", 0.5013, 0.4971, 0.0924], ["Si", 0.7529, 0.7464, 0.0935], ["Si", 0.1332, 0.3723, 0.0476], ["Si", 0.3691, 0.1231, 0.0486], ["Si", 0.1273, 0.8697, 0.0405], ["Si", 0.3681, 0.6135, 0.0452], ["Si", 0.6263, 0.3699, 0.0464], ["Si", 0.8759, 0.1137, 0.0431], ["Si", 0.6287, 0.8665, 0.0461], ["Si", 0.8732, 0.6214, 0.0459], ["Si", 0.0286, 0.2274, 0.0052], ["Si", 0.2362, 0.0222, 0.9975], ["Si", 0.9858, 0.7486, 0.9969], ["Si", 0.2756, 0.4621, 0.9958], ["Si", 0.4799, 0.26, 0.0044], ["Si", 0.7803, 0.9535, 0.9986], ["Si", 0.517, 0.7185, 0.0052], ["Si", 0.7263, 0.5171, 0.001], ["O", 0.7891, 0.1528, 0.8567], ["Be", 0.5107, 0.2482, 0.8598], ["O", 0.9798, 0.4585, 0.5072], ["Be", 0.2725, 0.7438, 0.6474], ["Ti", 0.1398, 0.2257, 0.7888], ["O", 0.7138, 0.0015, 0.9506], ["Ti", 0.7848, 0.5901, 0.8056], ["Be", 0.4608, 0.0454, 0.8633], ["O", 0.9364, 0.9559, 0.7305], ["O", 0.9815, 0.1217, 0.8978], ["Be", 0.8792, 0.8803, 0.6901], ["O", 0.3036, 0.3009, 0.4991], ["O", 0.1859, 0.2659, 0.9041], ["O", 0.5319, 0.9592, 0.506], ["O", 0.2273, 0.8159, 0.5168], ["Be", 0.8487, 0.4085, 0.533], ["O", 0.7845, 0.2853, 0.5144], ["O", 0.8558, 0.1605, 0.7455], ["O", 0.476, 0.0161, 0.6688], ["Be", 0.1223, 0.1253, 0.6385], ["O", 0.3843, 0.3635, 0.9837], ["O", 0.407, 0.1694, 0.8818], ["Be", 0.1881, 0.4208, 0.6269], ["O", 0.6769, 0.8948, 0.5755], ["O", 0.2904, 0.3702, 0.66], ["Be", 0.9981, 0.0698, 0.5618], ["Be", 0.0909, 0.8555, 0.5384], ["Ti", 0.8388, 0.5973, 0.6959], ["Be", 0.2674, 0.617, 0.7683], ["Be", 0.2043, 0.4043, 0.8957], ["O", 0.4329, 0.451, 0.7158], ["O", 0.8991, 0.9227, 0.64], ["Be", 0.5357, 0.7123, 0.9158], ["O", 0.7582, 0.5116, 0.5517], ["Be", 0.659, 0.8955, 0.5244], ["Be", 0.333, 0.2371, 0.6365], ["O", 0.6171, 0.548, 0.8154], ["O", 0.1283, 0.1439, 0.4756], ["Be", 0.4633, 0.0538, 0.5405], ["O", 0.7392, 0.9765, 0.7973], ["Be", 0.9129, 0.8187, 0.6045], ["O", 0.6673, 0.7569, 0.9213], ["O", 0.2759, 0.8753, 0.6682], ["Be", 0.4323, 0.8905, 0.7909], ["O", 0.0178, 0.1668, 0.6717], ["O", 0.0189, 0.9729, 0.5185], ["Be", 0.0687, 0.209, 0.9233], ["O", 0.5438, 0.817, 0.8078], ["O", 0.3913, 0.6738, 0.6342], ["Be", 0.6738, 0.9004, 0.9115], ["O", 0.5366, 0.1115, 0.5798], ["O", 0.2174, 0.4963, 0.9456], ["O", 0.148, 0.9013, 0.7987], ["O", 0.4788, 0.3211, 0.8063], ["O", 0.0426, 0.7936, 0.5809], ["O", 0.1912, 0.5204, 0.7345], ["Be", 0.427, 0.9076, 0.9388], ["O", 0.2608, 0.1214, 0.6541], ["Be", 0.8462, 0.5976, 0.5776], ["Be", 0.481, 0.8342, 0.8568], ["Be", 0.2856, 0.8524, 0.7193], ["O", 0.4248, 0.8599, 0.5795], ["O", 0.7803, 0.2184, 0.9415], ["Be", 0.0473, 0.4502, 0.5563], ["O", 0.7726, 0.7414, 0.7888], ["O", 0.4582, 0.7739, 0.9573], ["O", 0.6159, 0.6375, 0.4736], ["Be", 0.2872, 0.417, 0.7222], ["Be", 0.4849, 0.5711, 0.7361], ["O", 0.544, 0.1765, 0.9668], ["O", 0.9296, 0.3494, 0.5762], ["O", 0.9882, 0.5616, 0.5883], ["Be", 0.3468, 0.3772, 0.8064], ["O", 0.7992, 0.7606, 0.6951], ["O", 0.7101, 0.2791, 0.6085], ["O", 0.7558, 0.8261, 0.4985], ["Be", 0.4591, 0.7228, 0.5909], ["O", 0.3233, 0.2469, 0.5836], ["Ti", 0.8243, 0.3267, 0.7503], ["O", 0.0335, 0.669, 0.954], ["Be", 0.8567, 0.3376, 0.9384], ["O", 0.7921, 0.4718, 0.953], ["Be", 0.8246, 0.0332, 0.6214], ["Be", 0.0455, 0.9801, 0.7763], ["O", 0.7159, 0.3023, 0.6966], ["O", 0.8156, 0.7168, 0.6013], ["Be", 0.1353, 0.6352, 0.7031], ["Be", 0.6936, 0.0835, 0.8272], ["O", 0.3136, 0.9762, 0.9539], ["O", 0.1969, 0.451, 0.5732], ["O", 0.6098, 0.6072, 0.9878], ["O", 0.7749, 0.5109, 0.7414], ["O", 0.266, 0.3216, 0.7655], ["O", 0.3712, 0.9394, 0.836], ["Be", 0.9496, 0.4392, 0.6191], ["Be", 0.6012, 0.4037, 0.8235], ["O", 0.2102, 0.7416, 0.7369], ["O", 0.6228, 0.8917, 0.7294], ["O", 0.9916, 0.3015, 0.958], ["Be", 0.5027, 0.6487, 0.8199], ["Be", 0.8496, 0.0291, 0.7676], ["O", 0.3851, 0.926, 0.7449], ["O", 0.0968, 0.1042, 0.7517], ["Be", 0.0979, 0.566, 0.9291], ["Be", 0.9794, 0.1021, 0.7169], ["O", 0.2756, 0.4332, 0.8467], ["Be", 0.0305, 0.3053, 0.6838], ["Be", 0.8445, 0.1331, 0.9073], ["Be", 0.7739, 0.7461, 0.8886], ["O", 0.5227, 0.9372, 0.8964], ["O", 0.5469, 0.1364, 0.7378], ["O", 0.1529, 0.6648, 0.6495], ["Be", 0.975, 0.4153, 0.8463], ["O", 0.9501, 0.4971, 0.8006], ["Be", 0.6699, 0.1437, 0.9538], ["Be", 0.6767, 0.7537, 0.5984], ["Be", 0.5085, 0.9731, 0.7206], ["O", 0.8699, 0.104, 0.5794], ["O", 0.4916, 0.2672, 0.6503], ["O", 0.0101, 0.2713, 0.8252], ["O", 0.7338, 0.3344, 0.8013], ["O", 0.8144, 0.6198, 0.8708], ["Be", 0.6156, 0.5184, 0.5642], ["O", 0.0822, 0.4974, 0.8805], ["O", 0.5982, 0.8013, 0.6449], ["O", 0.0628, 0.3979, 0.6476], ["Be", 0.2405, 0.9834, 0.8231], ["Be", 0.3288, 0.8982, 0.5436], ["Be", 0.8246, 0.2413, 0.5745], ["Be", 0.6508, 0.7827, 0.6978], ["O", 0.6167, 0.3371, 0.8718], ["Be", 0.0309, 0.4925, 0.7516], ["Ti", 0.6085, 0.1722, 0.682], ["O", 0.8844, 0.8553, 0.9814], ["Ti", 0.5662, 0.9665, 0.6146], ["O", 0.8598, 0.3842, 0.8811], ["O", 0.4093, 0.6113, 0.7789], ["O", 0.5787, 0.6529, 0.5786], ["Be", 0.2713, 0.1863, 0.8766], ["Be", 0.4287, 0.3851, 0.6717], ["O", 0.1843, 0.6497, 0.8124], ["Be", 0.2481, 0.1329, 0.5663], ["O", 0.4679, 0.6959, 0.8709], ["Be", 0.5219, 0.1954, 0.7846], ["Be", 0.0736, 0.6681, 0.6058], ["Be", 0.7489, 0.3584, 0.6486], ["O", 0.4261, 0.5106, 0.5075], ["Be", 0.9501, 0.1416, 0.846], ["Be", 0.5683, 0.2691, 0.5949], ["O", 0.1167, 0.1063, 0.5859], ["Be", 0.1618, 0.7676, 0.7872], ["O", 0.5209, 0.3965, 0.573], ["O", 0.9477, 0.0186, 0.8138], ["O", 0.1214, 0.632, 0.4775], ["O", 0.993, 0.6059, 0.7167], ["Be", 0.8105, 0.5079, 0.9015], ["Be", 0.5098, 0.6931, 0.6612], ["Be", 0.1804, 0.5413, 0.8434], ["O", 0.5584, 0.115, 0.8271], ["O", 0.5673, 0.6536, 0.7055], ["O", 0.217, 0.1236, 0.8311], ["O", 0.6291, 0.1376, 0.4709], ["O", 0.9958, 0.355, 0.7326], ["Be", 0.3316, 0.0042, 0.6629], ["O", 0.1275, 0.1254, 0.9815], ["O", 0.3228, 0.0391, 0.5384], ["Be", 0.7506, 0.2996, 0.858], ["O", 0.6979, 0.055, 0.6485], ["Be", 0.6651, 0.8529, 0.7791], ["Be", 0.8416, 0.9342, 0.8332], ["O", 0.8291, 0.4748, 0.6492], ["O", 0.7941, 0.8837, 0.8765], ["Ti", 0.3513, 0.3926, 0.5474]]}, "definitions": "The barrier for holes is the channel's valence edge less the insulator's, and that for electrons is the insulator's conduction edge less the channel's. By our own rule, the glass's valence edge passes over one filled level for every 20 anions, which in oxides usually puts it 0.2 to 0.7 eV under the highest, and with nitrogen can put it further. Its conduction edge passes over up to as many empty levels that are spread over fewer than ten atoms.", "run_times": ["r²SCAN and HSE06 on the channel's crystal in our DFT code (8 atoms): 26 s on 16 vCPUs (Intel Xeon).", "melt, quench and vibrations of the glass with PET-MAD, 6 runs (143 atoms): 4,485 to 5,767 s each on 4 vCPUs (AMD EPYC).", "r²SCAN relaxation of the glass in our DFT code, 6 runs (143 atoms): 129 to 551 s each on 16 vCPUs (AMD EPYC, Intel Xeon).", "levels of the glass in our DFT code, once with HSE06 and twice with dielectric-dependent PBE0, 6 runs (143 atoms): 207 to 788 s each on 16 vCPUs (AMD EPYC, Intel Xeon).", "melt and quench of the insulator on the channel with PET-MAD, 10 runs (261 atoms): 713 to 2,781 s each on 16 vCPUs (AMD EPYC, Intel Xeon).", "r²SCAN relaxation of the stack in our DFT code, 10 runs (261 atoms): 76 to 174 s each on 16 vCPUs (AMD EPYC, Intel Xeon)."]}